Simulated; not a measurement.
{"formula": "Na2PbI4", "space_group": "Cmmm", "property": "point defect", "of": {"defect": "Eu on Na's site"}, "method": {"name": "DD-RSH-CAM supercell at one k-point, with the atoms held where r²SCAN+rVV10 left them after a search in PBEsol, and corrected for its size", "program": "VASP 6.6.1, with our DFT code for the band gap and the permittivities, and pydefect 0.10.1 for the correction", "known_error": "Levels of a 4f shell weren't checked against measurement, but in r²SCAN Eu's lay 1.1 and 2.9 eV nearer the valence band, in two crystals, than an empirical model of spectra puts them."}, "notes": ["Charges from +2 to −4 were calculated, in a supercell of 56 atoms whose images lie 12.8 Å apart. There, at one mean-value k-point, away from Γ, VASP relaxed 23 defect structures with PBEsol, and then, with r²SCAN+rVV10, the best at each charge that the defect held. A relaxation stops, often at its first step in the second functional, once it is predicted to gain under 4 meV more in the first or 8 meV in the second, and that gain is counted. One that runs out of steps may have up to 50 meV left. The size correction (after Kumagai and Oba) uses a static permittivity of 6.7 to 13.7 by axis.", "Each charge's spin was set by Hund's rule. Only the nearest neighbours are listed, so longer bonds may be left out.", "The remaining notes are on the crystal's structure and ground state.", "Without spin–orbit coupling, the gap in r²SCAN+rVV10 of a halide of Tl or Pb is typically about 10% too narrow.", "With spin–orbit coupling a gap in r²SCAN+rVV10 is usually too narrow, so it needn't be nearer the real one than the gap without."], "structure": {"cell": {"a": 8.981, "b": 12.824, "c": 4.543}, "sites": [["Na", "4e", 0.25, 0.25, 0], ["Pb", "2c", 0.5, 0, 0.5], ["I", "4g", 0.2434, 0, 0], ["I", "4j", 0, 0.2481, 0.5]], "relaxed_in": "r²SCAN+rVV10", "starting_structure": "a calculated one from the Alexandria database"}, "values": {"host_band_gap_eV": 4.4, "stable_charges": [1, -1, -2, -3, -4], "transition_levels": [{"charges": "+1/-1", "above_valence_band_eV": 3.65, "below_conduction_band_eV": 0.74}, {"charges": "-1/-2", "above_valence_band_eV": 3.88, "below_conduction_band_eV": 0.51}, {"charges": "-2/-3", "above_valence_band_eV": 4.25, "below_conduction_band_eV": 0.15}, {"charges": "-3/-4", "above_valence_band_eV": 4.32, "below_conduction_band_eV": 0.07}]}, "ground_state": {"method": "r²SCAN+rVV10", "program": "our DFT code", "energy_above_hull_meV_per_atom": 2, "magnetic_order": "none"}, "notes_on_the_results": {"notes": ["VASP then ran DD-RSH-CAM on six of the defect's structures and on the perfect cell, with the atoms held. Those are the states that were stable in r²SCAN or might become so, with any other spin that lay lowest in PBEsol but that neither of the two could hold, and the hybrid hasn't tested any other charge. The valence-band top is the perfect cell's highest level, moved by r²SCAN's step from its k-point to the true top, and the gap of 4.4 eV is DD-RSH-CAM's by our DFT code. These values leave out spin–orbit coupling, which narrows the ground state's gap by 0.64 eV. DD-RSH-CAM's share of exact exchange falls from 100% at short range to 24% at long range, which is the inverse of the crystal's electronic permittivity, and is half way between at 0.4 Å.", "As the Fermi level rises through the gap, the defect's charge goes from +1 to −1, then −2, then −3, then −4. (+1/−1) lies 3.65 eV above the valence-band top and 0.74 eV below the conduction-band bottom. It takes more than one electron at once (negative U), and there the charge 0 lies 0.20 eV higher. (−1/−2) lies 3.88 eV above the valence-band top and 0.51 eV below the conduction-band bottom. (−2/−3) lies 4.25 eV above the valence-band top and 0.15 eV below the conduction-band bottom. (−3/−4) lies 4.32 eV above the valence-band top and 0.07 eV below the conduction-band bottom.", "Counting from the valence-band top, the study from r²SCAN+rVV10's energies, in HSE06's gap of 3.6 eV, has (+1/−1) at 2.93 eV; (−1/−2) at 3.28 eV. That puts (+1/−1) 0.64 eV and (−1/−2) 0.29 eV below HSE06's conduction-band bottom.", "At a charge of +1, with seven unpaired electrons and 99% of the atoms' spin on one Eu, it has 6 I at 3.22 Å, where Na had 6 I at 3.20 Å. At a charge of −1, with seven unpaired electrons and 99% of the atoms' spin on one Eu, it has 6 I at 3.15 to 3.46 Å and 1 Pb at 3.74 Å, where Na had 6 I at 3.20 Å, and lies 0.5 Å off the site, and one I atom has moved 1.0 Å off its site. At a charge of −2, with eight unpaired electrons and 95% of the atoms' spin on one Eu, it has 6 I at 3.18 to 3.50 Å and 1 Pb at 3.40 Å, where Na had 6 I at 3.20 Å, and lies 0.5 Å off the site, and one Pb atom has moved 1.3 Å off its site. At a charge of −3, with seven unpaired electrons and 99% of the atoms' spin on one Eu, it has 6 I at 3.19 to 3.51 Å and 1 Pb at 3.37 Å, where Na had 6 I at 3.20 Å, and lies 0.5 Å off the site, and one Pb atom has moved 1.3 Å off its site. At a charge of −4, with eight unpaired electrons and 95% of the atoms' spin on one Eu, it has 6 I at 3.20 to 3.44 Å and 1 Pb at 3.38 Å, where Na had 6 I at 3.20 Å, and lies 0.5 Å off the site, and one Pb atom has moved 1.3 Å off its site.", "Where Eu has a partly filled d or f shell, its levels are less sure, since its structures and spins come from semilocal functionals, and a hybrid too can misplace such a shell. Spin–orbit coupling is left out, though it is strong in the f shell of Eu. That near the conduction-band bottom, and at so high a charge, (−2/−3) and (−3/−4) may not lie in the gap at all, given the error of the correction for the cell's size.", "The charge −3 is stable by only 0.04 eV, which is within this method's error, so it may not be stable at all. In the study in r²SCAN, the last electron at a charge of −2, −3 and −4 is bound hardly more deeply, if at all, than one that traps itself in the perfect crystal, which gains 0.51 eV with its self-interaction avoided. So it may belong or pass to the host, and those charges may not be stable."]}, "run_times": {"this_property": ["Our DFT code, r²SCAN DFPT permittivity and Born charges with their ground state (7 atoms, 32 k-points, 150-point k-mesh for the density and further k-points of its own for the field's response): 72 s on 4 vCPUs (Intel Xeon).", "Our DFT code, RPA@r²SCAN dielectric matrix at one q-point with its ground state (7 atoms, 2 k-points, 1,091 empty bands, 150 eV screening cutoff): 26 s on 16 vCPUs (Intel Xeon).", "Our DFT code, DD-RSH-CAM single point (7 atoms, 36 k-points): 35 s on 16 vCPUs (Intel Xeon).", "Our DFT code, DD-RSH-CAM's screened stand-in single point with band energies (7 atoms, 36 k-points, bands at 5 k-points): 79 s on 16 vCPUs (Intel Xeon).", "Our DFT code, r²SCAN single point, 2 runs (7 atoms): 7 s (32 k-points) and 9 s (144 k-points) on 4 vCPUs (Intel Xeon).", "Our DFT code, r²SCAN single point with band energies, 3 runs (7 atoms): from 6 s (105 k-points, bands at 4 k-points) to 9 s (32 k-points, bands at 64 k-points) on 4 vCPUs, summing to 22 s.", "Our DFT code, HSE06 single point with band energies (7 atoms, 36 k-points, bands at 5 k-points): 66 s on 16 vCPUs (Intel Xeon).", "Our DFT code, r²SCAN DFPT Γ-point phonons, permittivity and Born charges with their ground state (7 atoms, 32 k-points, 150-point k-mesh for the density and further k-points of its own for the field's response): 26 s on 16 vCPUs (Intel Xeon).", "pydefect, finite-size charge corrections, 28 runs: 2 to 3 s each on 4 vCPUs, summing to 62 s.", "Its runs, timed or not, include those on the perfect crystal, and the semilocal search for the defect's structures."]}}